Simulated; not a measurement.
{"formula": "Sr3TaP3O", "space_group": "Pnma", "property": "relaxed structure and formation energy", "method": {"name": "r²SCAN+rVV10", "program": "dft", "known_error": "On compounds with a large volume per atom in our tests, it missed measured formation enthalpies by 0.06 eV per atom and volumes by 1.7% on average. Its competing phases and elements may have used any of our builds. Put on one zero, their energies agreed within 0.13 meV per atom in nine of ten, but about one magnetic run in fifty ended in another state."}, "notes": ["A learned potential took the relaxation's first steps, and DFT finished it. No distortion of lower symmetry was looked for, except any that an order of spins or orbitals brings, so the crystal may be unstable against one.", "The values with spin–orbit coupling rest on a further run, with no atom moved. All the others leave it out.", "The hull is built from a list of measured and predicted phases of these elements, in the same method. Most of those were relaxed by a learned potential and then loosely by DFT, which in a few left the potential's cell as it was.", "In our tests the cohesive energies of 22 transition metals missed by 0.4 eV per atom on average, and a compound carries its elements' errors in proportion.", "A label such as Sr1 counts that element's sites, in the structure's order.", "Our list of phases has no other structure of this formula, so none was compared.", "The gap in r²SCAN+rVV10 is typically 20 to 30% too narrow, by our tests."], "structure": {"cell": {"a": 6.275, "b": 10.483, "c": 12.683}, "sites": [["Sr", "4c", 0.2332, 0.25, 0.1312], ["Sr", "8d", 0.2499, 0.542, 0.3707], ["Ta", "4c", 0.163, 0.25, 0.5497], ["P", "4c", 0.2384, 0.25, 0.3673], ["P", "8d", 0.2393, 0.55, 0.1231], ["O", "4c", 0.3641, 0.25, 0.9455]], "relaxed_in": "r²SCAN+rVV10", "before_relaxation": {"source": "a guess, made by putting other elements into another crystal's structure, and relaxing or resizing it with learned potentials", "space_group": "Pnma", "cell": {"a": 6.295, "b": 10.511, "c": 12.721}, "sites": [["Sr", "4c", 0.2343, 0.25, 0.1305], ["Sr", "8d", 0.2483, 0.5417, 0.3717], ["Ta", "4c", 0.1637, 0.25, 0.5495], ["P", "4c", 0.2392, 0.25, 0.3678], ["P", "8d", 0.2377, 0.5511, 0.1229], ["O", "4c", 0.3656, 0.25, 0.9463]]}}, "values": {"formation_energy_eV_per_atom": -1.719, "energy_above_hull_meV_per_atom": 0, "cohesive_energy_eV_per_atom": 5.18, "band_gap_eV": 1.61, "gap_is_direct": false, "least_direct_gap_eV": 1.63, "density_g_per_cm3": 4.4, "volume_Å3_per_atom": 26.07, "magnetic_order": "none", "formation_energy_with_spin_orbit_eV_per_atom": -1.718, "band_gap_with_spin_orbit_eV": 1.6, "least_direct_gap_with_spin_orbit_eV": 1.62, "dimensions_of_bonding": 3, "is_polar": false, "nearest_neighbours_Å": {"Ta–O": 1.88, "Ta–P": 2.36, "Sr–O": 2.48}, "neighbours": {"Sr1": "1 O at 2.49 Å and 5 P at 3.00 to 3.17 Å [SrOP₅ octahedron, angles 71 to 110°]", "Sr2": "1 O at 2.48 Å and 5 P at 3.06 to 3.34 Å [SrOP₅ octahedron, angles 71 to 111°]", "Ta": "1 O at 1.88 Å and 3 P (1 at 2.36 and 2 at 2.37 Å) [TaOP₃, with angles of 103, 104, 109 and 124°]", "P1": "1 Ta at 2.36 Å and 5 Sr at 3.00 to 3.17 Å", "P2": "1 Ta at 2.37 Å and 5 Sr at 3.07 to 3.34 Å", "O": "1 Ta at 1.88 Å and 3 Sr (2 at 2.48 and 1 at 2.49 Å)"}, "shortest_distances_of_other_pairs_Å": {"Sr–Ta": 3.53, "Sr–Sr": 3.96}, "lowest_mixture_of_other_formulas": [{"formula": "Sr5P4", "space_group": "Cmce", "share_of_atoms": 0.375, "formation_energy_eV_per_atom": -1.302, "structure_is_by_analogy": true}, {"formula": "SrP", "space_group": "P-62m", "share_of_atoms": 0.222, "formation_energy_eV_per_atom": -1.258, "structure_is_from": "the Materials Project"}, {"formula": "Sr4Ta2O9", "space_group": "P2_1/c", "share_of_atoms": 0.208, "formation_energy_eV_per_atom": -3.333, "structure_is_from": "Alexandria"}, {"formula": "TaP", "space_group": "I4_1md", "share_of_atoms": 0.194, "formation_energy_eV_per_atom": -1.046, "structure_is_from": "the Materials Project"}], "energy_above_that_mixture_meV_per_atom": -53}, "notes_on_the_results": {"notes": ["Through its 5 P and 1 O, Sr1 shares edges with 10 Sr and 1 Ta, and corners with 2 Sr (Sr–P–Sr 179°) and 4 Ta. Through its 5 P and 1 O, Sr2 shares edges with 8 Sr and 2 Ta, and corners with 6 Sr (Sr–O/P–Sr 123 to 177°) and 2 Ta. Through its 3 P and 1 O, Ta shares edges with 5 Sr, and corners with 8 Sr.", "The formation energy is relative to fcc Sr (ferromagnetic in r²SCAN+rVV10, unlike the real metal; the moments lower that metal by about 8 meV per Sr atom), bcc Ta, black P (measured enthalpies usually start from red P or else from white P, which lies higher) and O₂ molecules.", "The relaxed crystal is itself among the listed phases, one built by analogy with a form of Sr₃TaAs₃O.", "No moments survive from a start with parallel spins.", "The band gap is indirect, from a point near k = (0, 0.22, 0) to a point near k = (0, 0.33, 0.17). At their nearest, the two edges' k-points lie 0.11 Å⁻¹ apart. The least direct gap lies at a point near k = (0, 0.3, 0). Here k is in the reciprocal axes of the conventional cell."]}, "run_times": {"relaxation_and_ground_state": ["The learned potential PET-MAD, first guess at the structure, which DFT may not use (32 atoms): 13 s on 4 vCPUs (Intel Xeon).", "r²SCAN+rVV10 single point, 2 runs (32 atoms): 19 s (54 k-points) and 20 s (12 k-points, spin-polarised) on 16 vCPUs (AMD EPYC).", "r²SCAN+rVV10 single point (32 atoms, 8 k-points): 27 s on 4 vCPUs (AMD EPYC).", "r²SCAN+rVV10 relaxation (32 atoms, 12 k-points, 6 steps): 21 s on 16 vCPUs (AMD EPYC).", "r²SCAN+rVV10 single point with band energies, 3 runs (32 atoms, 12 k-points): from 10 s (bands at 12 k-points) to 24 s (bands at 40 k-points) on 16 vCPUs (AMD EPYC), summing to 47 s.", "r²SCAN+rVV10+SOC single point with band energies (32 atoms, 8 k-points, bands at 16 k-points): 62 s on 16 vCPUs (AMD EPYC).", "Together these used 48 vCPU-minutes."]}}